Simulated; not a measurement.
{"formula": "SnTe", "space_group": "Fm-3m", "property": "the elastic constants, and the bulk, shear and Young's moduli", "method": {"name": "small strains, starting from the crystal as relaxed in revPBE+D3", "program": "our DFT code", "run_in": "revPBE+D3", "as_run": ["Our DFT code strained the relaxed crystal, in revPBE+D3."], "in_general": "The cell is strained slightly along each independent direction, its atoms are relaxed, and the elastic constants are read from the stresses, in the ground state's own method and magnetic order. The moduli are Hill's means for a dense polycrystal at 0 K. They say how a perfect crystal gives at first, and nothing of when it yields or breaks. Our DFT code, VASP or ABINIT gives the forces and stresses, and our own scripts fit the constants to them. Outside our DFT code they also relax the atoms, and they correct VASP's stress for its cutoff."}, "notes": ["Our DFT code strained the relaxed crystal, in revPBE+D3."], "caution": "Some of these results are doubtful; see the notes after them.", "structure": {"cell": {"a": 6.267}, "sites": [["Sn", "4a", 0, 0, 0], ["Te", "4b", 0.5, 0.5, 0.5]], "relaxed_in": "revPBE+D3", "starting_structure": "a measured one from the Crystallography Open Database"}, "values": {"bulk_modulus_in_GPa": 47, "shear_modulus_in_GPa": 31, "Young's_modulus_in_GPa": 76}, "notes_on_the_results": {"notes": ["Elastic constants in GPa (atoms relaxed under strains of about 1%): C₁₁ = 147, C₁₂ = −2.1, C₄₄ = 15.4.", "A polycrystal, by Hill's mean: bulk modulus 47.5 GPa, shear modulus 30.7 GPa, Young's modulus 75.8 GPa, Poisson's ratio 0.23. The crystal is so anisotropic that the mean is only a rough guide, since Reuss's and Voigt's bounds put the shear modulus between 22.5 and 39.0 GPa."]}, "run_times": {"this_calculation": ["Our DFT code, revPBE+D3 relaxation in a fixed cell for the elastic constants, 2 runs (2 atoms, 1,024 k-points, 1 step): 4 s each on 4 vCPUs (Intel Xeon)."]}}